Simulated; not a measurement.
{"formula": "Ba4Hf3O10", "space_group": "I4/mmm", "property": "surface energy and band edges", "of": {"face": "(1 0 0)", "termination": "Ba4Hf3O10, with Ba4Hf3O10 at 2.09 Å beneath it as cut"}, "method": {"name": "r²SCAN on a slab, with HSE06 for the band edges that are marked so", "program": "dft", "known_error": "In our tests on ten faces, ionisation energies were on average 0.4 eV off in HSE06 and 0.8 in r²SCAN, and up to 1.1 and 1.7 too low (MgO), and seven faces' affinities 0.3 and 0.4 eV off on average, and up to 0.9 and 1.2; the surface energy is untested."}, "notes": ["The band edges are the crystal's own, and leave out the face's states in the gap.", "The cut breaks 22.2 Ba–O (2.87 to 2.97 Å) and 4.8 Hf–O (2.09 Å) bonds per nm², for the two new faces together.", "The slab is bare and stoichiometric. A learned potential (PET-OMat) chose its cut and starting positions, from which r²SCAN relaxed it, with its middle held. A reconstruction may have been missed.", "The values leave out spin–orbit coupling.", "The remaining notes are on the crystal's structure and ground state.", "The gap in r²SCAN is typically 20 to 30% too narrow, by our tests."], "caution": "Some of these results are doubtful; see the notes after them.", "values": {"surface_energy_J_per_m2": 1.14, "ionisation_energy_eV": 4.71, "electron_affinity_eV": 0.51, "ionisation_energy_hse06_eV": 5.34, "electron_affinity_hse06_eV": 0.16, "gap_at_face_eV": 2.92, "filled_surface_states_above_valence_top_eV": 0.79, "empty_surface_states_below_conduction_bottom_eV": 0.5, "tensile_surface_stress_averaged_over_directions_N_per_m": 1.7, "outer_atoms_move_out_from_slab_middle_A": {"O": {"least": -0.29, "greatest": 0.01}, "Hf": -0.13, "Ba": -0.13}}, "structure": {"cell": {"a": 4.175, "c": 30.163}, "sites": [["Ba", "4e", 0, 0, 0.2963], ["Ba", "4e", 0, 0, 0.4312], ["Hf", "2a", 0, 0, 0], ["Hf", "4e", 0, 0, 0.1394], ["O", "4c", 0, 0.5, 0], ["O", "4e", 0, 0, 0.0693], ["O", "4e", 0, 0, 0.2082], ["O", "8g", 0, 0.5, 0.1386]], "relaxed_in": "r²SCAN", "starting_structure": "a calculated one from the Alexandria database", "slab": {"atoms": 136, "thickness_A": 16.7, "surface_cell": {"a": 4.18, "b": 30.16, "gamma": 90.0}}}, "ground_state": {"method": "r²SCAN", "program": "dft", "energy_above_hull_meV_per_atom": 0, "magnetic_order": "none"}, "notes_on_the_results": {"notes": ["The lowest of the face's empty states lies only 1.01 eV under the vacuum level, and so may reach well outside the face."]}, "run_times": {"this_property": ["The learned potential PET-OMat, first guess at the structure, which DFT may not use (17 atoms): 12 s on 4 vCPUs (Intel Xeon).", "The learned potential PET-OMat, screening and relaxations of candidate slabs, 4 runs: from 66 s (at most 128 atoms, 1 face) to 5.5 min (at most 128 atoms, 12 faces) on 16 vCPUs (AMD EPYC), summing to 14 min.", "r²SCAN relaxation in a fixed cell (17 atoms, 16 k-points, cell with vacuum, 6 steps): 16 s on 4 vCPUs (Intel Xeon Platinum 8488C).", "r²SCAN relaxation in a fixed cell, 5 runs (cell with vacuum): from 18 s (34 atoms, 16 k-points, 2 steps) to 3.4 min (170 atoms, 2 k-points, 7 steps) on 16 vCPUs (AMD EPYC), summing to 8.5 min.", "r²SCAN single point, 5 runs: from 8 s (17 atoms, 50 k-points) to 44 s (34 atoms, 25 k-points, cell with vacuum) on 4 vCPUs, summing to 1.8 min.", "r²SCAN single point, 7 runs: from 17 s (34 atoms, 42 k-points) to 3.8 min (170 atoms, 6 k-points, cell with vacuum) on 16 vCPUs (AMD EPYC), summing to 9.1 min.", "r²SCAN single point with band energies, 3 runs (cell with vacuum): from 24 s (34 atoms, 25 k-points, bands at 23 k-points) to 4.1 min (170 atoms, 6 k-points, bands at 11 k-points) on 16 vCPUs (AMD EPYC), summing to 7.7 min.", "r²SCAN single point with band energies (17 atoms, 25 k-points, bands at 1 k-point): 10 s on 4 vCPUs (AMD EPYC).", "HSE06 single point with band energies (17 atoms, 25 k-points, bands at 3 k-points): 32 s on 16 vCPUs (AMD EPYC).", "HSE06 single point (17 atoms, 9 k-points, cell with vacuum): 35 s on 16 vCPUs (AMD EPYC).", "HSE06 single point, 2 runs (cell with vacuum): 23 min (85 atoms, 3 k-points) and 31 min (102 atoms, 2 k-points) on 32 vCPUs (AMD EPYC).", "Together these used 40 vCPU-hours.", "These runs were for 3 cuts of its faces together."]}}